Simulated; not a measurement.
{"formula": "NbN", "space_group": "Fm-3m", "property": "dilute substitutional solute", "of": {"solute": "Co"}, "method": {"name": "r²SCAN supercell, relaxed in a fixed cell and corrected for its strain", "program": "dft", "known_error": "In pure non-magnetic metals, plain r²SCAN missed 22 measured heats of solution by 0.13 eV on average and up to 0.5, 32 changes of volume by 0.6 Å³ and up to 3.8, with transition metals' the worst, and 18 bindings with a vacancy by 0.07 eV and up to 0.2, and all three heats at saturation were 0.3 to 0.7 eV too high; no compound was checked."}, "notes": ["One atom of Co took the place of one of Nb or N in a supercell of 54 atoms that repeats every 9.4 Å, and the atoms were relaxed in the fixed cell. Each of two unlike sites was calculated.", "No site between the atoms was calculated. Each relaxation kept its starting symmetry, so a lower form with less would have been missed. Zero-point motion and the entropy of vibrations are left out.", "The remaining notes are on the crystal's structure and ground state.", "A real form can lie above another if it is made at high pressure or temperature. DFT can also misrank two forms, as r²SCAN puts rutile above anatase, and hcp Co above bcc."], "caution": "The crystal's structure or ground state is in some doubt; see the notes after the results.", "structure": {"cell": {"a": 4.411}, "sites": [["Nb", "4a", 0, 0, 0], ["N", "4b", 0.5, 0.5, 0.5]], "relaxed_in": "r²SCAN", "starting_structure": "a measured one from the Crystallography Open Database"}, "values": {"replaces": "Nb", "heat_of_solution_from_its_element_eV": 1.13, "chemical_potential_of_the_replaced_atom_for_that_heat_from_its_element_eV": -0.69, "heat_of_solution_at_saturation_eV": 1.13, "change_of_volume_Å3_per_solute_atom": -2.7, "solute_moment_μB": 2.0}, "ground_state": {"method": "r²SCAN", "program": "dft", "energy_above_hull_meV_per_atom": 231, "magnetic_order": "none"}, "notes_on_the_results": {"notes": ["Its heat of solution on Nb is 1.13 eV, counted from ferromagnetic fcc Co (space group Fm-3m, lower in r²SCAN than its usual form). That is for the growth of the host that favours the solute most, with a chemical potential, counted from the element at 0 K, of −0.69 eV for Nb, in equilibrium with solid Nb₅N₆ from the Materials Project. It would be 1.88 eV on N, in the growth that favours each. None of the compounds of Co that were calculated would form first in that growth, so the heat at saturation is the same. The higher that is, the less dissolves. The host lies 128 meV per atom above its competing phases, which set the chemical potentials. Its own atoms' are on average that much higher, and one element's may be several times that, which would shift the heats. r²SCAN puts the magnetic metal Co too low in energy beside many of its compounds, so a heat that is counted from it may be some tenths of an eV too high, above all where the solute loses its moment.", "Relaxing moves the nearest atoms: 6 N by 0.03 Å inwards on average. By the cell's stress and the host's bulk modulus, each atom of Co would shrink the crystal by 2.7 Å³, or 25% of a mean atom's volume. The Co has a moment of 2.00 μB. A real solute's may fluctuate or be screened, which this calculation can't show, and its size and heat depend on it. The cell has a net moment of 2.41 μB, along the solute's.", "The remaining notes are on the crystal's structure and ground state.", "The crystal lies 231 meV per atom above another structure of this formula, one built by analogy with a form of TaN, in space group P-62m.", "Another structure of this formula, one from the Materials Project in space group P-6m2, lies 225 meV per atom below the crystal."]}, "run_times": {"this_property": ["Choice of a supercell: 3 s on 16 vCPUs (AMD EPYC).", "r²SCAN single point, 3 runs (2 atoms, 18×18×18 k-mesh): 5 to 6 s each on 4 vCPUs, summing to 16 s.", "r²SCAN single point, 4 runs (54 atoms): from 12 s (3×3×3 k-mesh, spin-polarised) to 38 s (6×6×6 k-mesh, spin-polarised) on 16 vCPUs (AMD EPYC), summing to 86 s.", "r²SCAN relaxation in a fixed cell, 7 runs (54 atoms, 3×3×3 k-mesh): from 8 s (4 steps) to 30 s (spin-polarised, 6 steps) on 16 vCPUs (AMD EPYC), summing to 2.2 min.", "Together these used 60 vCPU-minutes.", "Its runs, timed or not, include those on the perfect crystal, but not any shared ones behind its elements' energies and its competing phases."]}}